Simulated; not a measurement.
{"formula": "EuSi2O2N2", "space_group": "P1", "property": "magnetic ground state among collinear orders", "method": {"name": "r²SCAN", "program": "dft", "known_error": "On compounds whose moments are Eu's in our tests, it told rightly whether a magnet has a net moment or is an antiferromagnet in 40 of 65, gave a net moment to 25 of the 51 antiferromagnets, and gave moments to all 6 that have no magnetic order. Its competing phases and elements may have used one too. Put on one zero, their energies agreed within 0.13 meV per atom in nine of ten, but about one magnetic run in fifty ended in another state."}, "notes": ["The moments are spins alone, and a site's is that within a sphere whose radius is about 0.4 of its atom's shortest bond.", "A label such as Eu1 counts that element's sites, in the structure's order.", "r²SCAN can make the volume of a compound of divalent Eu 5% too small.", "r²SCAN puts europium's filled 4f states too high, so the real gap may be much wider than r²SCAN's."], "caution": "Some of these results are doubtful; see the notes after them.", "values": {"magnetic_order": "ferromagnetic", "kind_of_order_is_decided_in_this_method": false, "net_moment_μB_per_formula_unit": 7.0, "magnetisation_T": 0.91, "site_moments_μB": {"Eu1": 6.74, "Eu2": 6.73, "Eu3": 6.73, "Eu4": 6.74}, "list_of_orders": [{"order": "parallel spins", "energy_meV_per_magnetic_atom": 0}, {"order": "spins opposed in none of the Eu1–Eu2 pairs at 3.55 Å, none of the Eu2–Eu3 pairs at 3.85 Å, none of the Eu2–Eu4 pairs at 3.88 Å and all of the Eu1–Eu4 pairs at 6.69 Å", "energy_meV_per_magnetic_atom": 0.2}, {"order": "spins opposed in none of the Eu1–Eu2 pairs at 3.55 Å, all of the Eu2–Eu3 pairs at 3.85 Å, none of the Eu2–Eu4 pairs at 3.88 Å and none of the Eu1–Eu4 pairs at 6.69 Å", "energy_meV_per_magnetic_atom": 1.5}, {"order": "spins opposed in all of the Eu1–Eu2 pairs at 3.55 Å, none of the Eu2–Eu3 pairs at 3.85 Å, all of the Eu2–Eu4 pairs at 3.88 Å and none of the Eu1–Eu4 pairs at 6.69 Å", "energy_meV_per_magnetic_atom": 7.7}]}, "structure": {"cell": {"a": 7.087, "b": 7.249, "c": 7.259, "alpha": 88.76, "beta": 84.85, "gamma": 75.92}, "sites": [["Eu", "1a", 0, 0, 0], ["Eu", "1a", 0.0115, 0.0106, 0.5097], ["Eu", "1a", 0.4768, 0.1058, 0.2522], ["Eu", "1a", 0.49, 0.1154, 0.7603], ["Si", "1a", 0.1273, 0.4497, 0.9375], ["Si", "1a", 0.2167, 0.4541, 0.5251], ["Si", "1a", 0.3214, 0.6655, 0.1835], ["Si", "1a", 0.4088, 0.666, 0.7739], ["Si", "1a", 0.6247, 0.4597, 0.4364], ["Si", "1a", 0.7077, 0.4563, 0.0243], ["Si", "1a", 0.8278, 0.6564, 0.69], ["Si", "1a", 0.9117, 0.6594, 0.2754], ["O", "1a", 0.2124, 0.235, 0.0065], ["O", "1a", 0.2283, 0.2297, 0.514], ["O", "1a", 0.259, 0.8849, 0.2486], ["O", "1a", 0.2751, 0.8788, 0.7557], ["O", "1a", 0.6789, 0.2399, 0.5007], ["O", "1a", 0.6783, 0.2424, 0.0104], ["O", "1a", 0.8094, 0.8721, 0.758], ["O", "1a", 0.8081, 0.8835, 0.2683], ["N", "1a", 0.1119, 0.6164, 0.11], ["N", "1a", 0.2774, 0.4962, 0.7453], ["N", "1a", 0.3916, 0.5057, 0.3611], ["N", "1a", 0.493, 0.6256, 0.9934], ["N", "1a", 0.6143, 0.6196, 0.6159], ["N", "1a", 0.7703, 0.5031, 0.2432], ["N", "1a", 0.8944, 0.4907, 0.8647], ["N", "1a", 0.9963, 0.6099, 0.4949]], "relaxed_in": "r²SCAN", "starting_structure": "a calculated one from the Materials Project"}, "ground_state": {"method": "r²SCAN", "program": "dft", "energy_above_hull_meV_per_atom": 0}, "notes_on_the_results": {"notes": ["By their coarse meshes of k-points, the list's energies can be several meV off.", "The magnetic order is undecided, since the lowest states are too close to rank with confidence. One of them has opposed spins and no net moment, and the values are for another.", "This is the lowest state found from 35 collinear starts. The list's distances and energies, per Eu, are from rougher runs with fewer k-points, on the structure relaxed from parallel spins. With the full k-points, and relaxed only where that promised a gain, the best other state lies 0.2 meV per Eu higher. The gap depends on the order: in r²SCAN and on the same k-points, another state, with opposed spins and no net moment, has a gap that is 0.13 eV wider. The list leaves out further states, from +1.5 up."]}}